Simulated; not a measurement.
{"defect": "a dangling bond on O, backed by three Hf", "passivant": "H", "place": "1.5 Å into the amorphous HfO₂ from interface 2, monolayer WS₂ over amorphous HfO₂", "stack": "amorphous HfO₂ on monolayer WS₂", "series": ["one dangling bond's passivants (at H196, a dangling bond on O, backed by three Hf) in a stack of amorphous HfO₂ on monolayer WS₂, by the passivant", "H on the dangling bonds in a stack of amorphous HfO₂ on monolayer WS₂", "H, at the dangling bond that H196 leaves in a stack of amorphous HfO₂ on monolayer MoS₂, and in stacks of the same bonding, by the sheet's metal"], "model": "The clean cell has 198 atoms and is 12.7 × 11.0 Å in the plane. It repeats 6 Å of monolayer WS₂ and 13 Å of amorphous HfO₂, with no vacuum. The periodic stack alternates unstrained monolayer WS₂ with amorphous HfO₂, whose outermost O atoms are 11 Å apart, across van der Waals gaps. One S atom has a weak bond of 2.9 Å to an exposed Hf. The oxide's faces have 2.9 hydroxyl groups per nm². The oxide was melted and quenched alone, between flat walls, on the learned potential NEP89, and then annealed on the learned potential PET-MAD, while a restraint kept the film from polarising along the normal. This one was chosen from 8 that r²SCAN+rVV10 relaxed, by their energies, gaps, built-in fields and odd coordinations. It was made with Mo, of which W then replaced all. r²SCAN+rVV10 aged it by keeping whichever of 294 local disturbances lowered it without ordering the glass further, and relaxed its atoms and its period. It is one model of many possible local structures.", "method": "Plane-wave PAW DFT in our DFT code, with waves that fade out about a cutoff of 510 eV and end at 561, the one k-point (¼, ¼, ¼) and 0.01 eV of Gaussian smearing. The meta-GGA r²SCAN and the screened hybrid HSE06 each relaxed all the atoms, at a fixed lattice. In this stack r²SCAN has rVV10 and HSE06 has D3(BJ), and the others have no dispersion. In the model that corrects for periodic images, the sheet has its bulk crystal's permittivities over one layer's spacing, and a further 0.6 Å of vacuum, with smoothed edges, parts it from the insulator on each side. That width was fitted to the far atoms' potentials in 58 charged states of such stacks with glasses, and in five with h-BN. The learned potential PET-MAD, which knows no charge, relaxed 10 starts of the bare defect and 12 with the passivant, and proposed their forms. Rough neutral single points, and then the relaxed states' orbitals, suggested which charges could be stable with the Fermi level between about -1.3 and 3.7 eV on HSE06's scale below. No charge past ±4 was tried, nor past ±2 in a cell that differs from the clean one only by an O atom or an added H. r²SCAN relaxed the likeliest forms, and any that were built by rule, with the charge +1, 0 or −1 when bare and 0 with the passivant. In each charge that the passivated one held, it also relaxed any new form among the lowest two that another learned potential found from those forms and 32 or more distortions. HSE06 relaxed the lowest of them, and further starts. Each charge's lowest state was then solved again with a free spin and a search for lower electronic states. A charge counts only if it stays at the defect, and its periodic images are removed by this study's own solution of Komsa and Pasquarello's model for layered dielectrics. The single points are only of the charges that HSE06 holds. So small a cell can't show a shallow level. A layer's band edges are calculated apart, in the same functional on a k-mesh, and lined up by the potential at its inner atoms. They are the bulk material's, and lack a thin layer's confinement, though a monolayer's are those of the lone sheet. A crystal's have r²SCAN's shift from spin–orbit coupling, which nothing else has, and a glass's lie in the tails of its bands. No energy has vibrations or temperature.", "known_errors": "Against 10 measured activation energies of H₂'s reaction with dangling bonds and of the H's loss, with zero-point terms, HSE06 was 0.35 eV off on average (16% of their size). That missed our marks, but beat predicting no change between like cases. The others' mean misses were: HISS 0.36 eV (17%), r²SCAN 0.39 eV (18%). At the Si and Ge of a channel, its barriers counted from H₂ in the gas were on average 0.33 eV too low (21%), and its energies to free an H atom 0.48 eV too high (18%). Some of the measured barriers count from H₂ dissolved in the oxide, which could move that first error by 0.1 eV (6%) either way. Those are all in Si, SiGe, SiC or SiO₂, and no other material's, passivant's or step's energy was checked. r²SCAN's anharmonic X–H stretches were on average 2.6% from 12 measured ones, some of them on free surfaces. That failed our check, as it did no better between like cases than predicting no change. Against 10 measured levels of dangling bonds at Si and SiC under SiO₂, HSE06 was 0.58 eV off on average (28% of the gap). That failed our check, as it did no better between like cases than predicting no change. On Si its +1/0 levels were on average 0.31 eV too low (28%), and its 0/−1 levels 0.13 eV too high (12%). On SiC those of a C adatom over a second-layer C, which may not be the measured centre, were 2.01 eV too high (62%). Against 46 measured levels of main-group defects in bulk crystals, placed in the middle of such stacks' channels, HSE06 gave a value for 43, and was 0.13 eV off on average (7% of the gap). That missed our marks, but beat predicting no change between like cases. Against 24 measured levels of transition metals placed likewise, HSE06 was 0.18 eV off on average (13% of the gap). That passed our check. Against 9 measured levels in insulators, which are less surely assigned, HSE06 gave a value for 7, and was 0.54 eV off on average (8% of the insulator's calculated gap), mostly too low. That missed our marks, but beat predicting no change between like cases. Against 36 measured valence offsets at insulators, HSE06 was 0.73 eV off on average (36% of their size), mostly too low. That missed our marks, but beat predicting no change between like cases. HSE06's isotropic hyperfine couplings were a median of 22% from 9 measured ones. That missed our marks, but beat predicting no change between like cases. A 4×4 k-mesh moved r²SCAN's formation energies of seven defects by up to 0.03 eV (about 1%) in a stack on Si that is 12 Å wide, and a Si vacancy's by 0.18 eV (about 5%) in one of 11 Å. The search for forms had one round unless the method says two, and it can miss a lower one, above all in a glass. After one round, a harder search put some charge over 0.1 eV lower in r²SCAN in 18 of 70 random defects, by 0.55 eV on average (19% of those formation energies) and up to 1.3. After two, a third round did so in 8 of 50 others, by 0.47 eV on average (23% of those formation energies) and up to 1.0. A state with fewer than two unpaired electrons had our DFT code's light search for lower electronic states, and its standard one lowered none of 180 such states. In 139 defects, VASP's r²SCAN levels on the same structures differed by 0.02 eV on average (0.8% of the first layer's HSE06 gap). In 73 cases drawn at random, a wider search from another seed found a passivated form over 0.1 eV lower in r²SCAN for 21, by up to 3.44 eV (74% of its binding energy). In 69 cases, VASP's r²SCAN binding energy on the same structures differed by 0.03 eV on average (0.5%).", "notes": ["The passivated site is the clean stack's own, which was built round this H.", "In each charge the search preferred forms in which the passivant stays as a cap on that atom. One with other bonds can be lower.", "The lone interstitial: In HSE06's charge +1 it brings the new bonds Hf80–O147 and O187–H199.", "Where a charge has rebonded, that goes into its binding and reaction energies too.", "Bare: In HSE06's charge +1 every held start rebonded, so that the defect left the site at which it was made, or spread into the glass. A level to a charge that stayed includes that rearrangement, which needn't be undone when the carrier returns.", "Bare: The defect may have further levels in its own layer's wider gap, since a charge whose orbital lies in the bands of monolayer WS₂ can't be kept on it here.", "Bare: At a level outside the gap of monolayer WS₂, one of the two charges would in time give its carrier to those bands. It stays at the defect here, since this thin cell's gap is wider or its own atoms hold it.", "With the passivant: No other charge was run, as no form had an orbital at the defect that could take one in that range. This cell can't show a shallow level.", "With the passivant: The defect may have further levels in its own layer's wider gap, since a charge whose orbital lies in the bands of monolayer WS₂ can't be kept on it here."], "conventions": "Edges, levels and orbitals count from each functional's own valence edge of monolayer WS₂, where that layer comes nearest to the bare defect, though a lone interstitial inside that layer counts from the edge at its own place. A built-in field makes that edge vary with depth, which moves any energy that changes the charge. A binding energy is what it takes to remove the passivant, and a reaction energy is negative where passivation gives energy off. An energy at an edge or at mid-gap has the Fermi level there in monolayer WS₂, and each defect in its lowest held charge. Atoms keep their numbers in the clean stack, added ones follow those, and z runs across the layers. Each near atom is at its periodic image nearest the defect, so a bond may cross the cell's edge. An IAO charge is an atom's charge in our DFT code's intrinsic atomic orbitals.", "band_edges_eV": {"HSE06": {"monolayer WS₂": {"valence": 0.0, "conduction": 2.07}, "amorphous HfO₂": {"valence": -1.34, "conduction": 4.22}}, "HISS": {"monolayer WS₂": {"valence": 0.0, "conduction": 2.15}, "amorphous HfO₂": {"valence": -1.78, "conduction": 4.58}}, "TASK": {"monolayer WS₂": {"valence": 0.0, "conduction": 1.78}, "amorphous HfO₂": {"valence": -0.77, "conduction": 4.55}}, "r²SCAN": {"monolayer WS₂": {"valence": 0.0, "conduction": 1.71}, "amorphous HfO₂": {"valence": -0.86, "conduction": 3.56}}}, "binding_energy_eV": {"against a free H atom": {"with both in charge 0": {"HSE06": 5.0, "HISS": 5.09, "r²SCAN": 4.82}, "at the valence edge": {"HSE06": 4.62, "HISS": 4.64, "r²SCAN": 4.57}, "at mid-gap": {"HSE06": 3.9, "HISS": 3.96, "r²SCAN": 3.71}, "at the conduction edge": {"HSE06": 2.86, "HISS": 2.88, "r²SCAN": 2.86}}, "against interstitial H, as found at one place 5.6 Å into the amorphous HfO₂": {"at the valence edge, where HSE06 gives that the charge +1": {"HSE06": 0.14, "r²SCAN": 0.41}, "at mid-gap, where HSE06 gives that the charge +1": {"HSE06": 0.45, "r²SCAN": 0.41}, "at the conduction edge, where HSE06 gives that the charge +1": {"HSE06": 0.45, "r²SCAN": 0.41}}}, "reaction_energy_at_mid-gap_eV": {"exchanging atoms with H₂ molecules": {"HSE06": -1.63, "HISS": -1.7, "r²SCAN": -1.38}}, "effect on the gap of monolayer WS₂": {"bare, it has a deep level in the gap, with a charge that has rebonded; with the passivant, it is neutral across the gap": ["HSE06", "HISS"], "bare, it has the charge −1 across the gap, as a fixed charge or an ionised acceptor; with the passivant, it is neutral across the gap": ["r²SCAN"]}, "lowest_held_charges_as_the_Fermi_level_rises_through_that_gap": {"bare": {"HSE06": ["+1", "−1"], "HISS": ["+1", "−1"], "TASK": ["−1"], "r²SCAN": ["−1"]}, "passivated": {"HSE06": ["0"], "HISS": ["0"], "r²SCAN": ["0"]}}, "charge_transition_levels_eV": {"bare": {"+1/0, which are never the lowest together in HSE06": {"HSE06": 0.37, "HISS": 0.45, "TASK": -0.01, "r²SCAN": -0.14}, "+1/−1": {"HSE06": 0.15, "HISS": 0.2, "TASK": -0.12, "r²SCAN": -0.2}, "0/−1, which are never the lowest together in HSE06": {"HSE06": -0.07, "HISS": -0.05, "TASK": -0.22, "r²SCAN": -0.26}}, "passivated": "No deep level was found."}, "agreement_of_the_functionals": {"spread_of_the_binding_energy_at_mid-gap": "0.25 eV, or 6% of HSE06's binding energy", "all_give_the_reaction_with_the_elements_one_sign": true, "all_give_one_effect_on_the_gap": false}, "bare_at_mid-gap_in_HSE06": [{"charge": "−1", "net_spin_moment_mu_B": 0, "atoms": [{"atom": "O189", "bonds_angstrom": {"Hf81": 2.069, "Hf82": 2.149, "Hf49": 2.234}, "bond_angles_degrees": [90.0, 100.3, 106.0], "iao_charge": -0.82, "iao_charge_in_the_clean_stack": -0.79}], "largest_move_of_a_host_atom_angstrom": {"within 5 Å": 0.24, "beyond": 0.12}, "included_correction_for_periodic_images_eV": 0.05}], "passivated_in_HSE06": [{"charge": "0", "net_spin_moment_mu_B": 0, "atoms": [{"atom": "O189", "bonds_angstrom": {"H196": 0.957, "Hf81": 2.168, "Hf82": 2.281, "Hf49": 2.607}, "bond_angles_degrees": [87.4, 92.4, 99.0, 119.6, 123.6, 125.7], "iao_charge": -0.79, "iao_charge_in_the_clean_stack": -0.79}, {"atom": "H196", "bonds_angstrom": {"O189": 0.957}, "iao_charge": 0.36, "iao_charge_in_the_clean_stack": 0.36}], "distances_across_the_defect_angstrom": {"O189–H196": 0.96}, "largest_move_of_a_host_atom_angstrom": {"within 5 Å": 0.02, "beyond": 0.02}, "included_correction_for_periodic_images_eV": 0.0, "near_atoms_angstrom": {"O189": [0.05, 0.06, -0.47], "H196": [-0.05, -0.06, 0.47], "Hf81": [1.23, -1.34, -1.63], "Hf82": [1.31, 1.73, -1.39], "S47": [0.26, 1.19, 2.42], "O131": [-0.88, 2.06, -1.58], "O136": [2.67, 0.0, -0.81], "O97": [0.21, -2.79, -0.52], "Hf49": [-1.9, 0.45, -2.16], "O96": [-1.11, -1.51, -2.26], "O142": [1.0, 0.25, -2.86], "S37": [-1.34, -1.57, 2.4], "S44": [1.85, -1.59, 2.39], "O109": [-3.31, 1.0, -0.61], "H195": [-3.13, -1.59, 0.31], "H198": [0.58, -3.58, -0.11], "H197": [-3.13, 1.87, -0.25], "S40": [-2.92, 1.18, 2.43], "W45": [-1.34, 0.25, 3.95]}}], "hydrogen's_vibrations_in_r²SCAN": {"charge": "0", "stretches_with_only_that_bond's_atoms_moving_per_cm": [{"bond": "O189–H196", "length_angstrom": 0.962, "with_H": {"harmonic": 3777, "anharmonic_fundamental": 3589}, "with_D": {"harmonic": 2750, "anharmonic_fundamental": 2649}}], "harmonic_modes_of_its_H_with_all_other_atoms_held_per_cm": [454, 570, 3672], "their_zero_point_energy_eV": {"H": 0.291, "D": 0.206}}, "run_times": ["r²SCAN relaxation in our DFT code, 44 runs (197 to 199 atoms): 143 to 2,231 s each on 16 vCPUs (AMD EPYC, AMD EPYC 9755, AMD EPYC 9R45, Intel Xeon).", "search of the defect's forms with the learned potential PET-MAD, 4 runs (197 to 199 atoms): 132 to 330 s each on 16 vCPUs (AMD EPYC, Intel Xeon).", "r²SCAN single point with a search for lower states in our DFT code, 9 runs (197 to 199 atoms): 217 to 768 s each on 16 vCPUs (AMD EPYC, Intel Xeon, Intel Xeon 6975P-C).", "r²SCAN rough single points on the proposed forms in our DFT code, 9 runs (197 to 199 atoms): 76 to 229 s each on 16 vCPUs (AMD EPYC, Intel Xeon).", "HSE06 relaxation in our DFT code, 3 runs (198 to 199 atoms): 903 to 1,190 s each on 16 vCPUs (AMD EPYC, Intel Xeon).", "HSE06 single point with a search for lower states in our DFT code, 4 runs (197 to 198 atoms): 54 to 60 s each on one H200.", "HSE06 relaxation in our DFT code, 3 runs (197 atoms): 26 to 41 s each on one H200.", "HISS single point with a search for lower states in our DFT code, 3 runs (197 atoms): 73 to 91 s each on one H200.", "HISS single point with a search for lower states in our DFT code, 2 runs (198 atoms): 76 to 91 s each on one H100.", "TASK single point with a search for lower states in our DFT code, 4 runs (197 to 198 atoms): 274 to 904 s each on 16 vCPUs (AMD EPYC, Intel Xeon).", "relaxations with a learned potential, and not DFT, 7 runs (198 to 199 atoms): 5 to 16 s each on one shared H100.", "r²SCAN single point with a search for lower states in our DFT code (198 atoms): 17 s on one H100.", "HSE06 relaxation in our DFT code (198 atoms): 35 s on one H100.", "HSE06 single point with a search for lower states in our DFT code (198 atoms): 55 s on one H100.", "r²SCAN displacements of hydrogen in our DFT code (198 atoms): 465 s on 16 vCPUs (AMD EPYC).", "HSE06 relaxation in our DFT code (199 atoms): 1,701 s on 32 vCPUs (Intel Xeon).", "HSE06 single point with a search for lower states in our DFT code, 3 runs (199 atoms): 1,543 to 4,589 s each on 32 vCPUs (Intel Xeon).", "r²SCAN relaxation in our DFT code (198 atoms): 15 s on one H100."]}